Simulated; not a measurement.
{"formula": "K2SrF4", "space_group": "Pbam", "property": "band gap", "method": {"name": "HSE06, without phonons or spin–orbit coupling, but for the values that name the coupling", "program": "dft"}, "notes": ["Coordinates of k are in the reciprocal axes of the conventional cell."], "structure": {"cell": {"a": 6.427, "b": 10.79, "c": 3.814}, "sites": [["K", "4g", 0.0594, 0.3183, 0], ["Sr", "2b", 0, 0, 0.5], ["F", "4g", 0.2246, 0.0421, 0], ["F", "4h", 0.1541, 0.7988, 0.5]], "relaxed_in": "r²SCAN", "starting_structure": "a calculated one from the Alexandria database"}, "values": {"band_gap_eV": 8.09, "gap_type": "indirect, but nearly direct", "valence_top_at": "zone-boundary point k = (0, 0, 0.5)", "conduction_bottom_at": "Γ", "least_direct_gap_eV": 8.11, "least_direct_gap_at": "Γ", "band_gap_with_spin_orbit_eV": 8.09}, "ground_state": {"method": "r²SCAN", "program": "dft", "energy_above_hull_meV_per_atom": 42, "band_gap_eV": 6.76, "magnetic_order": "none"}, "notes_on_the_results": {"notes": ["Spin–orbit coupling doesn't change the gap in r²SCAN on this structure, and so is taken not to change HSE06's."], "on_the_method": {"known_error": "In our tests on 19 halides to which it gave over 6 eV, HSE06 was 2 eV narrower than the measured gap on average."}}, "run_times": {"this_property": ["HSE06 single point with band energies (14 atoms, 30 k-points, bands at 6 k-points): 14 s on 16 vCPUs (Intel Xeon 6975P-C).", "r²SCAN+SOC single point with band energies (14 atoms, 36 k-points, with a search for the band edges over many further k-points): 13 s on 16 vCPUs (Intel Xeon).", "Together these used 7.2 vCPU-minutes.", "Of these, the runs added for a study of the band edges with spin–orbit coupling (methods run: r²SCAN+SOC) used 3.5 vCPU-minutes.", "A calculation may also rest on runs that weren't added for it."]}}